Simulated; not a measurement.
{"formula": "Pt8Sn", "space_group": "I4/mmm", "property": "Bader charges", "method": {"name": "r²SCAN, with Bader's analysis of the density", "program": "our DFT code", "known_error": "In our tests on over 100 crystals, our DFT code's and VASP's mean charges of an element differed by 0.01 e in the median, and by about 0.3 e at most, in perchlorates, where our DFT code's match a calculation with all the electrons."}, "notes": ["Sites are numbered by element in the order of the structure's list, and are given only where an element's atoms differ by 0.05 e or more.", "A Bader charge is not an oxidation state: in a salt it's usually smaller, and in an alloy it also counts how the atoms share the space.", "Our own script averages the atoms' charges, and gives any maximum of the density on a bond between two like atoms of a non-metal or metalloid to those atoms.", "Electrons between the atoms, as in an electride, count as an atom's unless the density has a maximum there.", "The values leave out spin–orbit coupling."], "structure": {"cell": {"a": 8.427, "c": 3.977}, "sites": [["Pt", "8h", 0.3336, 0.3336, 0], ["Pt", "8i", 0.3335, 0, 0], ["Sn", "2a", 0, 0, 0]], "relaxed_in": "r²SCAN", "starting_structure": "a calculated one from the Alexandria database"}, "values": {"mean_charges_e": {"Pt": -0.17, "Sn": 1.33}, "charges_of_unlike_sites_e": {"Pt1": -0.21, "Pt2": -0.12}, "mean_basin_volumes_Å3": {"Pt": 16.1, "Sn": 12.8}}, "ground_state": {"method": "r²SCAN", "program": "our DFT code", "energy_above_hull_meV_per_atom": 5, "magnetic_order": "none"}, "run_times": {"this_property": ["Our DFT code, r²SCAN single point with Bader charges (9 atoms, 648 k-points): 29 s on 4 vCPUs (AMD EPYC)."]}}